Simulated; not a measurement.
{"formula": "Cs2Hg2UBr6", "space_group": "C2/m", "property": "band gap", "method": {"name": "HSE06, without phonons or spin–orbit coupling", "program": "dft", "known_error": "We have no test on such magnets, and in our tests on four magnetic dioxides of actinides HSE06 missed the measured gap by 0.3 eV on average."}, "notes": ["The least direct gap is taken within one spin.", "Spin–orbit coupling, which is left out, splits a partly filled f shell, and may change this gap markedly.", "Coordinates of k are in the reciprocal axes of the conventional cell.", "The remaining notes are on the crystal's structure and ground state.", "A partly filled 5f shell has several states in r²SCAN, and a calculation can end in one that is up to 0.1 eV per atom above the lowest, with another gap and another ranking of the magnetic orders.", "The ground state's moments on uranium are the spins alone, without the orbital moments that spin–orbit coupling brings. The real moments on uranium, and their order, may be quite different, or they may vanish.", "r²SCAN puts the filled 5f levels of uranium too high and the empty ones too low, so the real gap may be much wider than r²SCAN's, as it was by 1.5 to 2 eV in our tests of three dioxides.", "r²SCAN+rVV10 can choose the wrong magnetic order, or give one to a crystal that really has none."], "caution": "The crystal's structure or ground state is in some doubt; see the notes after the results.", "structure": {"cell": {"a": 8.663, "b": 16.206, "c": 7.023, "beta": 120.89}, "sites": [["Cs", "4g", 0, 0.3254, 0], ["Hg", "4h", 0, 0.196, 0.5], ["U", "2a", 0, 0, 0], ["Br", "4i", 0.1922, 0, 0.7804], ["Br", "8j", 0.2391, 0.1218, 0.2717]], "relaxed_in": "r²SCAN+rVV10", "starting_structure": "a calculated one from the Alexandria database"}, "values": {"band_gap_eV": 2.54, "gap_type": "indirect", "valence_top_at": "Γ", "conduction_bottom_at": "zone-boundary point k = (0, 1, 0.5)", "least_direct_gap_eV": 2.57, "least_direct_gap_at": "zone-boundary point k = (0.5, 0.5, 0)", "band_gap_with_spin_orbit_eV": null}, "ground_state": {"method": "r²SCAN+rVV10", "program": "dft", "energy_above_hull_meV_per_atom": 131, "band_gap_eV": 1.04, "band_gap_with_spin_orbit_eV": 0.97, "magnetic_order": "ferromagnetic", "kind_of_order_is_decided_in_this_method": false}, "notes_on_the_results": {"notes": ["Both edges belong to the majority spin.", "HSE06 with spin–orbit coupling isn't set up here for magnets. The change that the coupling makes in r²SCAN+rVV10 would leave a gap of 2.47 eV, but what it does to this partly filled shell there needn't hold in HSE06.", "The remaining notes are on the crystal's structure and ground state.", "The crystal's relaxation moved far from the starting structure.", "The crystal's strongest bonds, judged by their lengths, formed layers before its relaxation, and now form a three-dimensional network.", "The magnetic order is undecided, since the lowest states are too close to rank with confidence. The spins lie 7.0 Å or more apart and hardly couple, so they would be paramagnetic at all but the lowest temperatures.", "A run with spin–orbit coupling can settle in several states, so it was started both afresh and from the saved density of a run without the coupling. The start from the density gives the values with the coupling, since it ended 35 meV per uranium atom below the fresh start, which had a gap of 0.81 eV. These starts can't rule out a still lower state. Each run that read the density was on the DFT code, and its time includes a repeat of the run that saved it."]}, "run_times": {"this_property": ["HSE06 single point with band energies, 2 runs (11 atoms, 20 k-points, bands at 6 k-points, spin-polarised): 6.1 to 13 min each on 16 vCPUs (Intel Xeon).", "PBEsol+U single point, 2 runs (11 atoms, 6 k-points, spin-polarised): 11 to 82 s each on 4 vCPUs (Intel Xeon).", "PBEsol+U search for the lowest filling of the orbitals (11 atoms, 6 k-points, spin-polarised, light settings): 1.9 min on 4 vCPUs (Intel Xeon).", "Together these used 5.2 vCPU-hours."]}}